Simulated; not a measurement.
{"film": "amorphous SiOCN with 11% H", "guest": "Cd", "method": "Plane-wave PAW DFT in our DFT code, at Γ, in fixed periodic cells with one added atom of the guest. Many starts were proposed by a learned potential, and r²SCAN found every structure here, with a cutoff of 330 eV, coarse grids and a held total spin. Energies are single points at those structures, with a free spin and the program's search for lower electronic states, in r²SCAN, r²SCAN+rVV10 and PBEsol at 570 eV, and in HSE06 and DD-PBE0 at 510 eV. (The cutoffs are smooth, and the program's warnings quote their upper ends, 10% higher.) Another method may prefer another site, spin or path than r²SCAN's. DD-PBE0 is PBE0 with 1/ε∞ of exact exchange, here 0.36. A full shell with a wide gap was tested for a magnetic state only in r²SCAN. There is no spin–orbit coupling, and no thermal or zero-point term. A cell's highest filled and lowest empty Kohn–Sham levels are given where they lie at the guest, shifted for its images, which can put them outside the gap.", "cells": "The film is modelled by 5 periodic cells, with no surface, which were chosen from 12 for a low energy and a wide gap. Each was built from chosen groups, with no dangling bond, by Wooten, Winer and Weaire's bond switching on our own rough springs, at a chosen 2.25 g/cm³, so its chemistry is assumed, and a deposited film has more defects. The learned potential PET-MAD-S 1.6 then relaxed each, with or without a brief anneal, and kept whichever of 40 or more local disturbances lowered it, and r²SCAN+rVV10 relaxed it to zero stress. This record uses 3 of them.", "check_against_measurements": "We found no measured energy of solution or charge level to check these against. Ten ions' bonds in silica, two silicate glasses and As₂Se₃ were a mean of 3.7% from those in X-ray absorption, and mostly too long, which missed our mark of 3%. The measured ions have compensating charges nearby, which these lack, and six are in a glass of another composition.", "known_errors": "Cells scatter by a median 0.14 eV, and in 10 trials another seed's first search moved the stablest energy by a mean of 0.15 eV (each about 6% of a typical one), and at worst by 0.65 eV. In cells four times as large, 9 energies at charge +1 moved by a mean of 0.02 eV (about 1%), 16 at +2 by 0.10 eV (2%), and 10 at higher charges by 0.25 eV (5%), and at worst by 0.53 eV. About a tenth of charged sites have a potential that is centred away from the guest, and can be further off. VASP's r²SCAN, at the same structures, differed from 21 energies of solution by a mean of 0.04 eV (1.5%). A search twice as hard found a site over 0.1 eV lower for 16 of 81 charges, and ended that much higher for 3. Real films have rarer and deeper sites, and other defects, than a few small cells do, and their density may differ.", "film_alone": {"atoms_in_a_cell": {"Si": 40, "O": 40, "N": 18, "C": 10, "H": 14}, "density_g_per_cm3": 2.35, "r²SCAN_permittivity_at_Γ_as_a_median_of_three_cells": {"static": 4.79, "optical": 2.75}, "gap_at_Γ_eV": {"r²SCAN": 4.75, "r²SCAN+rVV10": 4.66, "PBEsol": 4.15, "HSE06": 5.63, "DD-PBE0": 7.36}}, "definitions": "An energy of solution is that of moving one atom from its own crystal (hcp Cd, relaxed in each semilocal method on a dense mesh), or from the vacuum, to the lowest site found in a cell. Any electrons go to or from the middle of that method's gap. A real contact sets another Fermi level, and each eV higher adds the charge × 1 eV, so a negative energy needn't mean that the metal dissolves. A charge is the whole cell's, and needn't be the guest's oxidation state. Its images are corrected by Kumagai and Oba's scheme. Charges from 0 to +2 were tried. A learned potential relaxed over 100 starts in a cell, in its voids and its bonds, and at each charge r²SCAN relaxed the lowest few and some others. In cell 3 r²SCAN also started from low sites found there for Zn. In cell 1 r²SCAN also started from low sites found there for Tl. The guest replaces no atom, so a slow reaction with the film could end lower. A charge has values only if r²SCAN leaves no loose electron, hole or spin in the film in at least half of the cells, though the film's own bonds may take up or give a pair of electrons. A level under 0 or over the gap lies in a band. Two of the film's atoms count as bonded up to 0.33 Å over their covalent radii's sum, unless both are Si, Ge, B or P and they share two or more N, O or C neighbours. A bond is listed as broken or made only if their distance also changes by over 0.5 Å, and a metal's contacts with metals, Si or Ge aren't listed.", "stablest_charge_at_mid-gap": {"r²SCAN": "0", "r²SCAN+rVV10": "0", "PBEsol": "0", "HSE06": "0", "DD-PBE0": "0"}, "its_mean_energy_of_solution_eV": {"from_its_crystal": {"r²SCAN": 0.62, "r²SCAN+rVV10": 0.55, "PBEsol": 0.8}, "from_the_free_atom": {"r²SCAN": -0.45, "r²SCAN+rVV10": -0.78, "PBEsol": -0.4, "HSE06": -0.18, "DD-PBE0": -0.26}}, "mean_charge_levels_over_the_valence_edge_eV": {"r²SCAN": {"+2/+1": 0.94, "+1/0": 0.94}, "r²SCAN+rVV10": {"+2/+1": 0.96, "+1/0": 0.97}, "PBEsol": {"+2/0": 0.73}, "HSE06": {"+2/0": 1.53}, "DD-PBE0": {"+2/0": 2.51}}, "methods_agree_on": {"the_stablest_charge": true, "the_sign_from_its_crystal": true, "the_sign_from_the_free_atom": true}, "by_charge": {"0": {"mean_from_its_crystal_eV": {"r²SCAN": 0.62, "r²SCAN+rVV10": 0.55, "PBEsol": 0.8}, "mean_from_the_free_atom_eV": {"r²SCAN": -0.45, "r²SCAN+rVV10": -0.78, "PBEsol": -0.4, "HSE06": -0.18, "DD-PBE0": -0.26}, "r²SCAN_lowest_sites": {"cell 1": {"from_its_crystal_eV": 1.03, "film's_bonds_changed": "none", "neighbours_Å": "none (the nearest is H at 2.83)", "guest's_Bader_charge_e": 0.12, "cell's_moment_μB": 0, "highest_filled_level": {"over_the_film's_valence_edge_eV": 1.43, "share_on_the_guest": 0.7}, "atoms_within_3.6_Å_of_the_guest_xyz": "H -0.66 2.59 0.93; H -2.76 0.87 -0.87; O 1.60 2.32 -1.38; O -0.88 -2.92 1.08; O 3.24 0.49 -0.43; O -1.77 -2.62 -1.30; O -2.35 -0.57 -2.63; N -1.51 2.97 1.32"}, "cell 2": {"from_its_crystal_eV": 0.88, "film's_bonds_changed": "none", "neighbours_Å": "none (the nearest is H at 2.93)", "guest's_Bader_charge_e": 0.1, "cell's_moment_μB": 0, "highest_filled_level": {"over_the_film's_valence_edge_eV": 0.85, "share_on_the_guest": 0.68}, "atoms_within_3.6_Å_of_the_guest_xyz": "H -0.62 1.35 -2.53; H 2.58 -0.46 -1.31; H 0.95 -2.94 0.15; O -3.04 -0.21 -1.13; O -0.17 -0.97 3.30; N 2.34 -1.22 2.39; Si 1.29 -0.26 3.34; N 1.06 1.45 3.12"}, "cell 3": {"from_its_crystal_eV": -0.04, "film's_bonds_changed": {"broken": {"Si–C": 1}}, "neighbours_Å": "C 2.10, Si 2.43, O 2.66", "guest's_Bader_charge_e": 0.55, "cell's_moment_μB": 0, "highest_filled_level": {"over_the_film's_valence_edge_eV": 0.61, "share_on_the_guest": 0.17}, "atoms_within_3.6_Å_of_the_guest_xyz": "C 0.20 -1.13 -1.76; Si -0.16 1.71 1.71; O -1.86 1.64 -0.98; H 0.27 -2.20 -1.53; H -0.66 -0.99 -2.43; Si 1.75 -0.64 -2.56; O -1.63 2.46 1.52; O 2.96 -0.61 -1.44; O 0.67 3.07 1.23; O 0.03 1.14 3.26; O -2.15 -2.14 1.67; O -3.44 -0.33 -0.63; Si -3.04 0.78 -1.74"}}}, "+1": {"mean_from_its_crystal_eV": {"r²SCAN": 2.05, "r²SCAN+rVV10": 1.91, "PBEsol": 2.23}, "mean_from_the_free_atom_eV": {"r²SCAN": 0.98, "r²SCAN+rVV10": 0.58, "PBEsol": 1.04, "HSE06": 1.17, "DD-PBE0": 0.96}, "r²SCAN_lowest_sites": {"cell 1": {"from_its_crystal_eV": 2.15, "charge_correction_in_that_eV": 0.32, "film's_bonds_changed": "none", "neighbours_Å": "O 2.50, O 2.64", "guest's_Bader_charge_e": 0.82, "cell's_moment_μB": 1.0, "guest's_Hirshfeld_moment_μB": 0.63, "highest_filled_level": {"over_the_film's_valence_edge_eV": 0.97, "share_on_the_guest": 0.58}, "lowest_empty_level": {"over_the_film's_valence_edge_eV": 2.0, "share_on_the_guest": 0.58}, "atoms_within_3.6_Å_of_the_guest_xyz": "O 0.47 2.31 0.83; O -0.29 -0.49 2.58; O 1.48 -1.94 1.40; O -2.67 -0.93 -0.26; H -0.77 -2.77 0.07; N -0.01 -2.81 -0.60; N -0.42 -0.89 -2.93; O 2.85 1.27 0.72; O -1.34 3.04 -0.70; Si 1.54 -3.05 0.18; Si 1.97 2.42 1.44; Si 0.91 -1.63 2.90; Si -0.49 -2.58 -2.26"}, "cell 2": {"from_its_crystal_eV": 2.09, "charge_correction_in_that_eV": 0.34, "film's_bonds_changed": "none", "neighbours_Å": "O 2.65, N 2.67", "guest's_Bader_charge_e": 0.8, "cell's_moment_μB": 1.0, "guest's_Hirshfeld_moment_μB": 0.67, "highest_filled_level": {"over_the_film's_valence_edge_eV": 0.11, "share_on_the_guest": 0.6}, "lowest_empty_level": {"over_the_film's_valence_edge_eV": 1.24, "share_on_the_guest": 0.62}, "atoms_within_3.6_Å_of_the_guest_xyz": "O 2.56 -0.57 0.34; N -0.88 -2.28 -1.06; O 0.31 2.89 -0.25; O -0.83 -0.17 -2.80; O 1.60 -1.74 -1.94; O -2.15 2.28 -0.26; Si 0.77 -2.89 -1.11; O -3.04 0.46 1.42; Si -1.23 -1.74 -2.72; Si -1.08 3.09 -1.17; N 1.61 -3.11 0.35"}, "cell 3": {"from_its_crystal_eV": 1.93, "charge_correction_in_that_eV": 0.32, "film's_bonds_changed": {"broken": {"Si–C": 1}}, "neighbours_Å": "C 2.15, O 2.63, Si 2.65", "guest's_Bader_charge_e": 0.75, "cell's_moment_μB": 1.0, "guest's_Hirshfeld_moment_μB": 0.2, "lowest_empty_level": {"over_the_film's_valence_edge_eV": 0.77, "share_on_the_guest": 0.24}, "atoms_within_3.6_Å_of_the_guest_xyz": "C 0.72 -0.78 -1.87; H -0.14 -0.65 -2.53; H 0.82 -1.85 -1.67; O -1.29 1.98 -1.16; Si 0.39 2.12 1.54; O -1.56 -1.72 1.40; O -2.84 0.02 -0.82; O -1.94 0.62 2.36; O -1.03 2.85 1.30; O 0.65 1.41 2.97; Si -2.49 1.15 -1.95; Si -1.88 -0.93 2.84; Si 2.29 -0.24 -2.68"}}}, "+2": {"mean_from_its_crystal_eV": {"r²SCAN": 3.49, "r²SCAN+rVV10": 3.28, "PBEsol": 3.49}, "mean_from_the_free_atom_eV": {"r²SCAN": 2.42, "r²SCAN+rVV10": 1.95, "PBEsol": 2.29, "HSE06": 2.4, "DD-PBE0": 2.08}, "r²SCAN_lowest_sites": {"cell 1": {"from_its_crystal_eV": 3.68, "charge_correction_in_that_eV": 1.3, "film's_bonds_changed": "none", "neighbours_Å": "O 2.28, N 2.43, O 2.48, O 2.54, O 2.60", "guest's_Bader_charge_e": 1.39, "cell's_moment_μB": 0, "lowest_empty_level": {"over_the_film's_valence_edge_eV": 0.91, "share_on_the_guest": 0.54}, "atoms_within_3.6_Å_of_the_guest_xyz": "O -0.08 -0.21 2.27; N 0.21 -2.27 -0.85; O -2.36 -0.56 -0.50; O 0.67 2.40 0.46; O 1.71 -1.59 1.13; H -0.57 -2.58 -0.25; Si 1.16 -1.36 2.66; N -0.18 -0.53 -3.18; Si 1.78 -2.71 -0.10; Si -0.27 -2.20 -2.56; O 3.09 1.51 0.41; Si -3.14 -1.36 0.77; O -1.11 3.25 -1.02; Si 2.18 2.64 1.10"}, "cell 2": {"from_its_crystal_eV": 3.44, "charge_correction_in_that_eV": 1.3, "film's_bonds_changed": "none", "neighbours_Å": "O 2.22, O 2.26, N 2.41, O 2.60, N 2.69", "guest's_Bader_charge_e": 1.36, "cell's_moment_μB": 0, "lowest_empty_level": {"over_the_film's_valence_edge_eV": 1.34, "share_on_the_guest": 0.49}, "atoms_within_3.6_Å_of_the_guest_xyz": "O 0.74 -1.99 0.64; O -0.45 1.54 -1.60; N -2.29 -0.35 0.67; O 1.02 1.38 1.95; N -1.69 -1.09 -1.80; O -1.49 2.20 0.66; Si -2.40 1.14 1.56; Si -2.93 -0.19 -0.97; Si -1.72 2.42 -0.94; Si 1.39 -1.75 2.18; H -1.45 -0.87 -2.76; O 0.41 -0.93 3.13; N 2.72 -0.75 1.80; Si -1.51 -2.78 -1.32; O 1.92 1.28 -2.53; N -1.50 0.86 2.97; Si 1.29 -3.16 -0.49; O -1.92 -2.87 0.23; Si 2.63 0.92 2.12; Si 0.48 1.84 -2.95; Si -2.66 -1.93 1.32; O 0.03 -3.24 -1.49"}, "cell 3": {"from_its_crystal_eV": 3.35, "charge_correction_in_that_eV": 1.29, "film's_bonds_changed": "none", "neighbours_Å": "N 2.23, O 2.24, N 2.28, O 2.48", "guest's_Bader_charge_e": 1.29, "cell's_moment_μB": 0, "lowest_empty_level": {"over_the_film's_valence_edge_eV": 1.36, "share_on_the_guest": 0.47}, "atoms_within_3.6_Å_of_the_guest_xyz": "N -1.80 -0.84 -1.01; O -0.87 1.95 -0.65; N 0.90 -1.45 1.51; O -0.32 0.50 2.41; H -2.04 -1.52 -0.27; H 1.83 -1.75 1.22; Si 0.75 -0.57 3.01; H 3.02 -0.22 -0.98; O 0.00 1.12 -2.98; Si -0.03 -3.02 1.35; Si -1.03 2.19 -2.33; Si -3.22 0.35 -1.02; Si -1.70 1.29 2.65; Si -2.25 2.58 0.20; O -1.59 2.56 1.65; O -1.61 -2.94 0.86; Si -1.56 -1.98 -2.45; O 0.81 -3.50 0.09"}}}}, "doubts": ["Some of these results are doubtful; see the notes after them."], "notes_on_the_results": {"doubts": ["No lower charge than the stablest was tried."]}, "run_times": ["the guest's starting places, by geometry alone, 3 runs: 15 to 19 s each on 4 vCPUs (AMD EPYC 9755).", "relaxations with a learned potential, and not DFT, 18 runs (123 atoms): 6 to 29 s each on one shared H100.", "relaxations at each charge, in r²SCAN at the searches' cutoff, in our DFT code, 3 runs (123 atoms): 58 to 77 s each on one H100.", "relaxations at each charge, in r²SCAN at the searches' cutoff, in our DFT code, 6 runs (123 atoms): 42 to 167 s each on 4 vCPUs (AMD EPYC 9755).", "single points in r²SCAN, then r²SCAN+rVV10, then PBEsol, with the search for lower states, in our DFT code, 12 runs (122 to 123 atoms): 45 to 511 s each on 8 vCPUs (AMD EPYC, AMD EPYC 9755).", "single points in HSE06, then DD-PBE0, with the search for lower states, in our DFT code, 3 runs (122 atoms): 16 to 19 s each on one H200.", "relaxations of the film with the guest taken out, in r²SCAN at the searches' cutoff, in our DFT code, 3 runs (122 atoms): 202 to 492 s each on 4 vCPUs (AMD EPYC 9755).", "single points in HSE06, then DD-PBE0, with the search for lower states, in our DFT code, 9 runs (123 atoms): 16 to 45 s each on one H100.", "single points in r²SCAN, with the search for lower states, in our DFT code (122 atoms): 59 s on 8 vCPUs (AMD EPYC 9755).", "the free atom in r²SCAN, in our DFT code (1 atoms): 21 s on 8 vCPUs (AMD EPYC).", "the free atom in r²SCAN+rVV10, in our DFT code (1 atoms): 33 s on 8 vCPUs (AMD EPYC).", "the free atom in PBEsol, in our DFT code (1 atoms): 8 s on 8 vCPUs (AMD EPYC).", "the free atom in HSE06, in our DFT code (1 atoms): 29 s on 8 vCPUs (AMD EPYC).", "the free atom in DD-PBE0, in our DFT code (1 atoms): 78 s on 8 vCPUs (Intel Xeon).", "the guest's own crystal, relaxed in r²SCAN, in our DFT code (2 atoms): 21 s on 8 vCPUs (AMD EPYC).", "the guest's own crystal, relaxed in r²SCAN+rVV10, in our DFT code (2 atoms): 26 s on 8 vCPUs (AMD EPYC).", "the guest's own crystal, relaxed in PBEsol, in our DFT code (2 atoms): 16 s on 8 vCPUs (AMD EPYC)."]}